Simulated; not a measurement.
{"title": "A matched pair for the selective deposition of Cu: Cu(hfac)₂, with aniline as the inhibitor, on Cu(111) and on SiOCH", "precursor": "Cu(hfac)₂ [bis(hexafluoroacetylacetonato)copper]", "inhibitor": "aniline", "co-reactant": "H₂ [hydrogen]", "series": ["Selective deposition: each precursor, after aniline, on two surfaces. The first is bare Cu(111), and the second is methylated amorphous SiO₂ (a model of SiOCH), with 2.8 Si–CH₃ and 1.4 OH per nm²"], "method": "Plane-wave PAW DFT, on periodic slabs. Learned potentials quenched any glass and proposed the poses and paths, and r²SCAN+rVV10 refined the lowest, so it gives the structures, bond lengths and charges. The other functionals' energies are single points on those structures, with hybrids only where the slab has a gap. A lower pose or path may exist, and only a few sorts of first reaction were searched. On a layer those were up to three sorts at what is left of the surface, and one attack on the inhibitor.", "known_errors": "Such calculations failed our test of whether they predict a measured selectivity. A kinetic rule, which we fixed beforehand, turned their energies into a call of growth on one surface, on the other, or with no selectivity. It was right for 22 of 50 published cases (44%), where always saying “no selectivity” is right for 25. Of the 25 selective cases it got 6 and had 3 backwards, and it called 9 of the other 25 selective. Where all the functionals agreed it was right for 19 of 38. On 24 further cases it got 11, as does that same guess. This tests the slabs, the energies and that rule together, and says nothing of any one energy's accuracy. The simpler comparisons of rates that are given here weren't tested themselves, and neither they nor the methods' agreement should be read as a forecast of whether or where a film grows. Each surface is one small, ideal patch, which is taken to stay as it is. A rate is that of the most reactive site that was found, however scarce, so a face with few such sites can seem as reactive as one with many. Steps, grain boundaries, dirt, later reactions, the precursor's decomposition in the gas and the growth of nuclei are left out, so a ratio of first steps' rates isn't a film's selectivity. This method's transition states missed our check against measurements: r²SCAN+rVV10 put 18 of 19, mostly of small molecules on silicon and metals, lower against the gas than experiments do, and was off by 0.38 eV on average (76% of their mean size, or 3.7 decades in a rate at 250 °C), and rev-vdW-DF2 by 0.30 eV (59%). A second check judged r²SCAN+rVV10's mean errors by pass marks that we fixed beforehand. Its measurements are mostly of small molecules, and its desorptions mostly of weakly bound ones, near 200 K. The 55 free-energy barriers to desorption from metals were 22% off, mostly too high, which passes, but is no better than guessing one value for all (rev-vdW-DF2 was 30% off, mostly too low, and misses). Without Au and Ag r²SCAN+rVV10's error is 32%, which would miss. The 31 on bare oxides and graphite were 18% off, which passes (rev-vdW-DF2 was 29% off, and misses). The 20 prefactors of desorption were 1.5 decades off, mostly too high, which only just passes, but is no better than guessing one value for all. The 16 free-energy barriers to a first reaction on metals were 26% off, mostly too low, which misses (rev-vdW-DF2 was 26% off, mostly too low, and misses). The 14 free-energy barriers to a layer's decomposition on metals were 51% off, mostly too high, which misses, and is no better than guessing one value for all (rev-vdW-DF2 was 50% off, and misses). The worst was four times too high, in a perfect layer that left its fragments no free site, and 3 more layers gave no value. The 10 chances that a precursor reacts at a collision were 4.2 decades off, too high in 8, which misses, and is no better than guessing one value for all (rev-vdW-DF2 was 4.0 decades off, too high in 8, and misses). About half of those references are our estimates from the dose that saturates a face, whereas the calculation is for its best site. The 12 chances that H₂ or CH₄ reacts at a collision with a metal were 1.6 decades off, too high in 12, which passes (rev-vdW-DF2 was 1.0 decades off, too high in 10, and passes). The 43 full layers' densities were 27% off, which misses. On metals the outcome was right for 42 of 43 molecules that react on heating, and 18 of 27 that leave whole, which misses. Another 5 of its slowest cases hadn't ended. No rate was checked for a precursor of Mo, Ru or Hf, on a native oxide, or for any precursor on a layer. The SiOCH slab may not be in its lowest form. ", "definitions": "Energies are electronic ones, in eV, with no zero-point term. A binding energy, a top and a reaction energy count from the surface and the molecule apart, and are negative where they lie lower. A reaction's top is its highest saddle, or what stands in for one, and its products may lie higher still. Its barrier is that top above the whole molecule's bound state, as it's given. No barrier was searched between that state and the gas or a path's start, so the desorption barrier is taken as the binding's size. A reaction's values are those of the site where its path was followed, and its product may lie lower at another. A table of the fastest reaction's rates takes each method's own fastest at each temperature. But on a layer each reaction's way in from the gas was followed too, and gives the top where it's the harder step. A layer's loss counts from the intact layer, with any co-reactant apart. It's that of one of the better-held molecules, so a weaker one may go sooner, and the last ones later. A method that has no value for it is given r²SCAN+rVV10's in the fates. Those and the uptakes are a freshly dosed layer's, before any co-reactant. A star marks what is bound to the surface, and ·H a molecule or ligand that has taken up a hydrogen.", "rates": {"about": "Rates are by transition-state theory, from each named method's energies on r²SCAN+rVV10's structures, with a value for each temperature. The spread is the range of the methods' logarithms. rev-vdW-DF2 and optB88-vdW are close kin, so their agreement shows little. Gases are ideal, with their translation, rigid rotation, symmetry number and spin. Calculated vibrations are r²SCAN+rVV10's harmonic ones, of the whole molecule and of the surface's light atoms that it engages. A small imaginary one counts as real, and any under 50 cm⁻¹ is raised to that. Estimated vibrations come from a rule of ours, which turns a gas's rigid motions into soft vibrations and is fitted to calculated ones, so their prefactors are only typical ones. On 919 calculated states, most of them outside that fit, it misses the free energy's thermal part by 12% on average (about 13-fold in a rate at 280 °C), and by far more with bulky ligands, so it's shifted to match a like calculated state where there is one. For a bulky precursor that is bonded or reacting on an insulator's layer, that shift instead comes from fits of ours to how tightly its structure is held, made on about 4,000 calculated states. With each face left out in turn, they miss those states' thermal part by 5% on average (about threefold in a rate at 250 °C). They're less sure in the most crowded states, and at a top that is no saddle. On a conductor's layer the same fits are used, and are less sure, since they were made on insulators. They're corrected there by half of their mean miss on the clean face, for that precursor or else for others. Every site is taken to cover 0.2 nm², to match the calculated one, to ignore its neighbours and to trap each molecule that strikes it while it's empty. Desorption follows from that by detailed balance. “At once” marks a constant over kT/h, about 10¹³ s⁻¹, where this theory fails and no spread is given. A reaction's rate is how fast an unreacted site is converted for good, if that were its only reaction. A product can fall back until its by-product leaves, or until a further step uses it up, which is assumed to take a second. Only the time that a site spends unreacted is counted, so a rate can exceed that step's. A layer's group that leaves as a molecule counts as lost only once it's in the gas. An H atom that splits off an arriving molecule on a metal is assumed not to return. The rate includes the wait for a molecule, so it can't exceed the collisions, and methods that all reach that limit may still differ on the barrier. Tunnelling, other conformers and a weakly bound molecule's free gliding are left out, so the spread isn't the whole error. These are single steps on an ideal face, and not rates of growth.", "celsius": [150, 250, 350], "pressures_Pa": {"precursor": 10, "inhibitor": 100, "co-reactant": 100}}, "surfaces": {"Cu(111)": {"is": "bare Cu(111)", "work_function_eV": {"r²SCAN+rVV10": 4.94}}, "SiOCH": {"is": "methylated amorphous SiO₂ (a model of SiOCH), with 2.8 Si–CH₃ and 1.4 OH per nm²", "note": "This is one patch of 1.5 nm² of one glass, whose sites differ from each other and from other patches'. It has strained small rings, and hollows about 5 Å deep. Its methyls are all on top, where a real low-k film also has them inside, and often pores.", "slab's_band_edges_from_the_vacuum_eV": {"r²SCAN+rVV10": {"highest_filled": -7.73, "lowest_empty": -1.43}, "HSE06-D3(BJ)": {"highest_filled": -8.56, "lowest_empty": -1.24}}}}, "precursor_on_the_clean_surfaces": {"Cu(111)": {"doubts": ["Some of these results are doubtful; see the notes after them."], "whole_molecule": {"held_by": "4 bonds between its Cu and the face's Cu and 2 bonds between its O and the face's Cu", "shortest_distances_Å": {"its Cu to the face's Cu": 2.39, "its O to the face's Cu": 2.12}, "its_most_stretched_bond": "Cu–O, by 26%", "bader_charge_of_the_bound_molecule_e": -0.99, "binding_energy_eV": {"r²SCAN+rVV10": -1.92, "rev-vdW-DF2": -1.36, "optB88-vdW": -1.8, "spread": "0.56 eV (29%)"}, "vibrations": "calculated", "desorption": {"log10_prefactor_per_second_at_250_C": 16.6, "log10_rate_constant_per_second": {"r²SCAN+rVV10": [-5.7, -1.5], "rev-vdW-DF2": [0.9, 3.9, 5.9], "optB88-vdW": [-4.3, -0.3, 2.4]}}}, "fastest_reaction_by_r²SCAN+rVV10_at_250_C": {"equation": "Cu(hfac)₂ → Cu(hfac)* + hfac*", "doubts": ["Some of these results are doubtful; see the notes after them."], "sort": "scission of its Cu–hfac bond", "lengths_at_its_top_Å": {"Cu–O, parting": 2.48}, "bader_charge_of_the_gas's_atoms_at_its_end_e": -1.17, "reaction_energy_eV": {"r²SCAN+rVV10": -2.2, "rev-vdW-DF2": -1.67, "optB88-vdW": -2.03, "spread": "0.53 eV (24%)"}, "vibrations": "calculated", "log10_prefactor_per_second_at_250_C": 11.8, "notes_on_the_results": {"doubts": ["By r²SCAN+rVV10 at 250 °C its product mostly falls back, so its rate rests on the assumed further step, and would be higher if that is quicker, as when its parts move apart on the metal or one of them desorbs.", "Its reaction energy is that of a lower form of the product, to which no way was calculated."]}}, "notes_on_the_results": {"doubts": ["The bound molecule has a bond far longer than in the gas (Cu–O, by 26%), so it's only loosely called whole.", "The lowest pose, at -2.16 eV in r²SCAN+rVV10, has one of the molecule's own bonds open. It isn't taken as the bound molecule, as a reaction's path opens such a bond on its way. That can be easy, and a molecule that settles in that pose is held more firmly, and may face higher barriers, than is given."]}}, "SiOCH": {"cell": "2.90 nm², 218 atoms before the gas, 1×1 k-points and 570 eV", "whole_molecule": {"held_by": "1 hydrogen bond between its O and the face's H", "shortest_distances_Å": {"its O to the face's H": 2.1}, "bader_charge_of_the_bound_molecule_e": -0.05, "binding_energy_eV": {"r²SCAN+rVV10": -1.28, "rev-vdW-DF2": -0.99, "optB88-vdW": -1.5, "HSE06-D3(BJ)": -1.15, "ωB97M-V": -1.34, "spread": "0.51 eV (40%)"}, "vibrations": "calculated", "desorption": {"log10_prefactor_per_second_at_250_C": 18.9, "log10_rate_constant_per_second": {"r²SCAN+rVV10": [4.8, 7.5, 9.3], "rev-vdW-DF2": [8.3, 10.3, 11.7], "optB88-vdW": [2.2, 5.4, 7.5], "HSE06-D3(BJ)": [6.3, 8.7, 10.3], "ωB97M-V": [4.1, 7.0, 8.9], "spread": [6.1, 4.9, 4.2]}}}, "fastest_reaction_by_r²SCAN+rVV10_at_250_C": {"equation": "O–H* + Cu(hfac)₂ → O–Cu(hfac)* + Hhfac", "sort": "exchange of its hfac with the face's O–H", "lengths_at_its_top_Å": {"O–H, parting": 2.44, "H–O, forming": 0.98, "Cu–O, forming": 1.81}, "reaction_energy_with_the_by_product_in_the_gas_eV": {"r²SCAN+rVV10": 0.43, "rev-vdW-DF2": 0.38, "optB88-vdW": 0.11, "HSE06-D3(BJ)": 0.37, "ωB97M-V": 0.37, "spread": "0.32 eV (74%)"}, "vibrations": "calculated", "log10_prefactor_per_second_at_250_C": 12.7}}}, "inhibitor_on_the_clean_surfaces": {"Cu(111)": {"cell": "0.88 nm², 64 atoms before the gas, 4×4 k-points and 510 eV", "whole_molecule": {"held_by": "1 bond between its N and the face's Cu", "shortest_distances_Å": {"its N to the face's Cu": 2.21}, "bader_charge_of_the_bound_molecule_e": 0.06, "binding_energy_eV": {"r²SCAN+rVV10": -1.18, "rev-vdW-DF2": -0.86, "optB88-vdW": -0.96, "spread": "0.32 eV (27%)"}, "vibrations": "calculated", "desorption": {"log10_prefactor_per_second_at_250_C": 17.2, "log10_rate_constant_per_second": {"r²SCAN+rVV10": [4.3, 6.8, 8.4], "rev-vdW-DF2": [8.1, 9.8, 11.0], "optB88-vdW": [6.9, 8.9, 10.2], "spread": [3.8, 3.0, 2.6]}}}, "fastest_reaction_by_r²SCAN+rVV10_at_250_C": {"equation": "aniline → NHPh* + H*, by N–H scission", "doubts": ["Some of these results are doubtful; see the notes after them."], "sort": "scission of its N–H bond", "lengths_at_its_top_Å": {"N–H, parting": 1.62}, "bader_charge_of_the_gas's_atoms_at_its_end_e": -0.78, "vibrations": "calculated", "log10_prefactor_per_second_at_250_C": 12.5, "notes_on_the_results": {"doubts": ["By r²SCAN+rVV10 at 250 °C its H could return within a second, so its rate holds only if that H is carried off.", "Its reaction energy is that of a lower form of the product, to which no way was calculated."]}}, "other_reactions": [{"equation": "aniline → C₆H₆N* + H*, by C–H scission"}]}, "SiOCH": {"cell": "1.45 nm², 109 atoms before the gas, 1×1 k-points and 540 eV", "whole_molecule": {"held_by": "1 hydrogen bond between its N and the face's H and 1 hydrogen bond between its H and the face's O", "shortest_distances_Å": {"its N to the face's H": 1.87, "its H to the face's O": 2.24}, "bader_charge_of_the_bound_molecule_e": 0.06, "binding_energy_eV": {"r²SCAN+rVV10": -0.93, "rev-vdW-DF2": -0.91, "optB88-vdW": -1.13, "HSE06-D3(BJ)": -1.05, "ωB97M-V": -0.98, "spread": "0.22 eV (24%)"}, "vibrations": "calculated", "desorption": {"log10_prefactor_per_second_at_250_C": 17.6, "log10_rate_constant_per_second": {"r²SCAN+rVV10": [7.8, 9.7, 10.9], "rev-vdW-DF2": [8.1, 9.9, 11.1], "optB88-vdW": [5.4, 7.8, 9.3], "HSE06-D3(BJ)": [6.3, 8.5, 9.9], "ωB97M-V": [7.2, 9.2, 10.5], "spread": [2.7, 2.1, 1.8]}}}, "fastest_reaction_by_r²SCAN+rVV10_at_250_C": {"equation": "aniline → NHPh* + H*, by N–H scission, opening one of the face's Si–O bonds", "doubts": ["Some of these results are doubtful; see the notes after them."], "sort": "scission of its N–H bond", "lengths_at_its_top_Å": {"N–H, parting": 1.48, "O–Si, parting": 1.95, "H–O, forming": 1.08, "N–Si, forming": 1.84}, "bader_charge_of_the_gas's_atoms_at_its_end_e": -0.11, "vibrations": "calculated", "log10_prefactor_per_second_at_250_C": 12.2, "notes_on_the_results": {"doubts": ["By r²SCAN+rVV10 at 250 °C its product mostly falls back, so its rate rests on the assumed further step, and would be higher if that is quicker."]}}, "other_reactions": [{"equation": "OH* + aniline → NHPh* + H₂O", "r²SCAN+rVV10": {"reaction_energy_with_the_by_product_in_the_gas_eV": 0.24}}]}}, "inhibitor_layers": {"Cu(111)": {"form": "a layer of C₆H₆N from aniline, held by N–Cu bonds (aniline → C₆H₆N* + ½ H₂)", "height_Å": 6.4, "bonds_to_the_face": {"N–Cu": {"for_each_molecule": 2.0, "mean_Å": 2.04}}, "share_of_the_face_hidden_from_above": 1.0, "widest_opening_from_above_Å": 0.1, "widest_opening_with_one_missing_Å": 1.8, "energy_of_adding_the_first_eV": {"r²SCAN+rVV10": -0.46, "rev-vdW-DF2": -0.1, "optB88-vdW": -0.18, "spread": "0.36 eV (78%)"}, "notes_on_the_results": {"doubts": ["At 200 °C, with the inhibitor at 100 Pa and what it gives off at 0.1 Pa, this layer's free energy is about 1.2 eV a cell above that of the clean face, by r²SCAN+rVV10 and a lone molecule's thermal terms. So it would fill only with more of the inhibitor, or less of that gas."]}}, "SiOCH": {"form": "a layer of C₆H₆N and H from aniline, held by N–Si bonds, in which each molecule has opened one of the face's own bonds (aniline → C₆H₆N* + H*)", "doubts": ["Some of these results are doubtful; see the notes after them."], "height_Å": 5.3, "bonds_to_the_face": {"N–Si": {"for_each_molecule": 1.0, "mean_Å": 1.73}}, "hydrogen_bonds": {"the face's O–H to its N": {"for_each_molecule": 0.2, "mean_Å": 1.81}}, "share_of_the_face_hidden_from_above": 0.88, "widest_opening_from_above_Å": 2.2, "widest_opening_with_one_missing_Å": 3.1, "face's_protons_left_in_the_cell": {"O–H": 8}, "energy_of_adding_the_first_eV": {"r²SCAN+rVV10": -0.95, "rev-vdW-DF2": -0.88, "optB88-vdW": -1.04, "HSE06-D3(BJ)": -1.04, "ωB97M-V": -0.98, "spread": "0.16 eV (17%)"}, "notes_on_the_results": {"doubts": ["By r²SCAN+rVV10 this form wouldn't be taken up in 100 s at 100 Pa and then stay for a second, between 100 and 300 °C, so the layer may not form.", "Its first molecule's energy is -0.95 eV in r²SCAN+rVV10, where the separate calculation of its reactions on the clean face gave -0.54, at another site or in another pose or cell.", "The layer with a hole lies 0.5 eV above the best packing of as many molecules, and one of its face's atoms is 3.3 Å from its place on the clean face. So the hole may be more reactive than a site that was never filled."]}}}, "precursor_on_a_full_layer": {"Cu(111)": {"note": "These take the layer as given, though r²SCAN+rVV10 doesn't show it to stay at 350 °C.", "doubts": ["Some of these results are doubtful; see the notes after them."], "whole_molecule": {"held_by": "no bond or hydrogen bond, going by distances", "shortest_distances_Å": {"its F to an inhibitor's H": 2.42}, "height_of_its_Cu_above_the_undisturbed_layer's_highest_heavy_atom_Å": 3.0, "bader_charge_of_the_bound_molecule_e": -0.26, "binding_energy_eV": {"r²SCAN+rVV10": -1.04, "rev-vdW-DF2": -0.99, "optB88-vdW": -1.43, "spread": "0.44 eV (42%)"}, "vibrations": "estimated", "desorption": {"log10_prefactor_per_second_at_250_C": 18.8, "log10_rate_constant_per_second": {"r²SCAN+rVV10": [7.8, 9.9, 11.3], "rev-vdW-DF2": [8.3, 10.3, 11.7], "optB88-vdW": [3.1, 6.1, 8.1], "spread": [5.2, 4.2, 3.6]}}}, "notes_on_the_results": {"doubts": ["The bound precursor comes within 2.8 Å of its periodic image, so its energy includes that contact."]}}, "SiOCH": "It wasn't calculated, since this layer isn't shown to stay at any of these temperatures, by any of the methods."}, "precursor_on_a_layer_with_one_molecule_missing": {"Cu(111)": {"note": "These take the layer as given, though r²SCAN+rVV10 doesn't show it to stay at 350 °C.", "doubts": ["Some of these results are doubtful; see the notes after them."], "whole_molecule": {"held_by": "no bond or hydrogen bond, going by distances", "shortest_distances_Å": {"its Cu to an inhibitor's H": 2.43}, "height_of_its_Cu_above_the_undisturbed_layer's_highest_heavy_atom_Å": 3.2, "bader_charge_of_the_bound_molecule_e": -0.24, "binding_energy_eV": {"r²SCAN+rVV10": -0.96, "rev-vdW-DF2": -0.94, "optB88-vdW": -1.37, "spread": "0.43 eV (45%)"}, "vibrations": "estimated", "desorption": {"log10_prefactor_per_second_at_250_C": 18.8, "log10_rate_constant_per_second": {"r²SCAN+rVV10": [8.6, 10.6, 11.9], "rev-vdW-DF2": [9.0, 10.9, 12.1], "optB88-vdW": [3.8, 6.7, 8.6], "spread": [5.2, 4.2, 3.5]}}}, "fastest_reaction_by_r²SCAN+rVV10_at_250_C": {"equation": "[C₆H₆N]* + Cu(hfac)₂ → hfac* + [C₆H₆N]Cu(hfac), where the inhibitor's group is in square brackets", "doubts": ["Some of these results are doubtful; see the notes after them."], "sort": "an attack at the N that anchors the inhibitor, with a ligand going to the face's Cu", "vibrations": "estimated", "notes_on_the_results": {"doubts": ["Its energy rises all the way to its products, with no transition state.", "Its product has a C₅HO₂F₆ with no bond to the face or the layer. Whether that would stay wasn't calculated.", "In the learned potential its products didn't keep the equation's bonds while they lay together on the surface, so only their energy apart is given.", "The search drew one of the face's own Cu atoms 2.2 Å up, and the energies include that. No barrier to that was calculated."]}}, "notes_on_the_results": {"doubts": ["The bound precursor comes within 2.8 Å of its periodic image, so its energy includes that contact."]}}, "SiOCH": "It wasn't calculated, since this layer isn't shown to stay at any of these temperatures, by any of the methods."}, "comparison": {"about": "These are calculated steps on ideal slabs, and no forecast of whether or where a film grows, even where the methods agree. A rule that we built on such steps called 22 of 50 published cases of selective deposition rightly (44%), where always saying “no selectivity” gets 25. What follows comes from the same states as the rates above. The precursor's uptake is how often an empty site gains it for at least a second. Where the bound molecule stays that long, every collision is assumed to count, less any that a calculated saddle before that state turns back. Otherwise it's the collisions times the chance of its likeliest reaction that leaves its central atom there. It has a range where a product can fall back or carry that atom off, or where the whole molecule, if it ignored its neighbours, would fill most sites but leaves within a second, as the further step that uses that state up takes a second or no time. Where r²SCAN+rVV10 has a by-product leave within that second, its calculated exit is the further step, and gives no range. By our own criterion the inhibitor stays where a lone molecule takes the layer's form within 100 s at 100 Pa, and then can't return to the gas within a second. A form that loses an H to a metal, or an acidic one to a bare metallic nitride's N or a metal's adsorbed O (whose hop to the metal is assumed), stays instead unless it's over 0.2 eV uphill in free energy, with that H adsorbed or gone as H₂ at 0.1 Pa, and always where we lack the H's energy. The layer is then taken to be complete, unless heat removes one of its molecules, or takes one over the top of a scission on a metal (other than a β hydrogen's), within a second, which may only thin it, and the precursor then has no rate. Nor has it where a form that wouldn't last crosses such a top, or loses one of two fragments other than H, sooner than it returns to the gas. Otherwise, where no form stays the surface is taken to be clean, though a few molecules may still break there, and where only another form does, whose layer wasn't calculated, the precursor has no rate. A layer is full by our own cut-off on what a further molecule gains, and a missing molecule's site is as it was before the inhibitor came. Further bonds, cross-links and reactions of a molecule's leftover ligands are left out, and only a few sorts of loss were searched. A form that has given off a by-product is assumed not to return, though on a hydroxylated oxide it might, by taking a neighbouring OH's proton.", "the_inhibitor's_fate": {"Cu(111)": {"note": "These leave out its decomposition, which has no calculated rate.", "r²SCAN+rVV10": ["stays but may not fill its layer", "stays only if its by-product can't return", "doesn't stay"], "rev-vdW-DF2": ["doesn't stay", "doesn't stay", "doesn't stay"], "optB88-vdW": ["doesn't stay", "doesn't stay", "doesn't stay"]}, "SiOCH": {"r²SCAN+rVV10": ["doesn't stay by the paths that were found", "doesn't stay by the paths that were found", "doesn't stay"], "rev-vdW-DF2": ["doesn't stay by the paths that were found", "doesn't stay by the paths that were found", "doesn't stay"], "optB88-vdW": ["doesn't stay by the paths that were found", "doesn't stay by the paths that were found", "doesn't stay"], "HSE06-D3(BJ)": ["doesn't stay by the paths that were found", "doesn't stay by the paths that were found", "doesn't stay"], "ωB97M-V": ["doesn't stay by the paths that were found", "doesn't stay by the paths that were found", "doesn't stay"]}}, "log10_of_the_precursor's_uptake_on_Cu(111)_over_that_on_SiOCH": {"without the inhibitor": {"r²SCAN+rVV10": [7.5, 7.3, 6.6], "rev-vdW-DF2": [9.4, "6.6 to 8.8", "3.7 to 8.4"], "optB88-vdW": ["0.0 to 4.5", 4.8, "3.3 to 5.0"], "spread": [9.4, 4.0, 3.4]}}, "at_250_C": {"the inhibitor": "By r²SCAN+rVV10, on Cu(111) the inhibitor stays only if its by-product can't return, and on SiOCH it doesn't stay by the paths that were found. On Cu(111) the layer's form lasts only if the H that it loses is carried off. On Cu(111) the full layer's free energy is about 1.7 eV a cell above that of the clean face, with its by-product at 0.1 Pa, so it may not fill. On Cu(111) no rate is given for the layer's loss by heat or H₂. By rev-vdW-DF2 and optB88-vdW, on Cu(111) it doesn't stay. The film's own surface is like Cu(111), so in this model further doses of the inhibitor would fare on the film as they do there.", "without the inhibitor": "By r²SCAN+rVV10, on Cu(111) the precursor binds by 1.9 eV and stays, and is assumed to be taken up at every collision, which is an upper limit, as any barrier on its way in is left out. On Cu(111) its bound state already has a bond far longer than in the gas, and so is partly reacted. On SiOCH the precursor is taken up by reacting (O–H* + Cu(hfac)₂ → O–Cu(hfac)* + Hhfac), at about 10^-3 s⁻¹. Its calculated uptake is at least tenfold faster on Cu(111) by all 3 methods."}}, "run_times": {"about": "Measured hours of all the calculations that this pair draws on, most of which other records share. A card is a GPU.", "programs": ["dft", "dft", "PET-MAD-S 1.6.0", "dft-python", "dft-python", "simple-dftd3 1.7"], "r²SCAN+rVV10": {"core_hours": 2524.97, "card_hours": 2.54}, "rev-vdW-DF2": {"core_hours": 270.12}, "optB88-vdW": {"core_hours": 216.11}, "HSE06-D3(BJ)": {"core_hours": 30.21, "card_hours": 0.08}, "ωB97M-V": {"core_hours": 121.59, "card_hours": 0.17}, "searches, and other runs": {"core_hours": 848.63, "card_hours": 0.22}}}